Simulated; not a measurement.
{"formula": "HfSn(PO4)2", "space_group": "C2/m", "property": "spin–orbit splittings at the band edges", "method": {"name": "r²SCAN with spin–orbit coupling", "program": "dft", "known_error": "In our tests on 11 semiconductors with no atom heavier than tellurium, r²SCAN's split-off energies were typically 5% under the measured ones (in Carrier and Wei, arXiv:cond-mat/0403409), while its gaps are usually too narrow, and its spin splittings have had only one test against measurement (Sakano et al., arXiv:1205.3005)."}, "notes": ["The bands, and so the gap, were made self-consistent with spin–orbit coupling, with no atom moved.", "The crystal has an inversion, which with time reversal keeps every level twofold, so no band's spins are split.", "Coordinates of k are in the reciprocal axes of the conventional cell.", "The remaining notes are on the crystal's structure and ground state.", "The gap in r²SCAN is typically 20 to 30% too narrow, by our tests."], "structure": {"cell": {"a": 8.341, "b": 5.349, "c": 7.483, "beta": 89.74}, "sites": [["Hf", "2a", 0, 0, 0], ["Sn", "2c", 0, 0, 0.5], ["P", "4i", 0.3559, 0, 0.7721], ["O", "4i", 0.2329, 0, 0.9249], ["O", "4i", 0.2845, 0, 0.5877], ["O", "8j", 0.0371, 0.2639, 0.2017]], "relaxed_in": "r²SCAN", "starting_structure": "a calculated one from the Alexandria database"}, "values": {"r²SCAN_gap_without_the_coupling_eV": 4.28, "r²SCAN_gap_with_the_coupling_eV": 4.22, "valence_top_at": "zone-boundary point k = (0.5, 0.5, 0.5)", "conduction_bottom_at": "zone-boundary point k = (0.5, 0.5, 0)", "valence_spin_splitting_meV": 0, "valence_spin_splitting_coefficient_α_eV_Å": 0, "conduction_spin_splitting_meV": 0, "conduction_spin_splitting_coefficient_α_eV_Å": 0}, "ground_state": {"method": "r²SCAN", "program": "dft", "energy_above_hull_meV_per_atom": 55, "magnetic_order": "none"}, "notes_on_the_results": {"notes": ["Without the coupling, neither edge is a threefold level that lies clear of the other bands, so no split-off energy is given."]}, "run_times": {"this_property": ["r²SCAN+SOC single point with band energies (12 atoms, 63 k-points, with a search for the band edges over many further k-points): 18 s on 16 vCPUs (AMD EPYC)."]}}